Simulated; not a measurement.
{"formula": "Cs2Pd(NO2)2Cl2", "space_group": "P-1", "property": "effective masses", "method": {"name": "r²SCAN without spin–orbit coupling or phonons, as the bare bands' conductivity masses, averaged over each edge's carriers at 300 K", "program": "The DFT code and BoltzTraP2 26.3.1"}, "notes": ["A carrier's mass is the harmonic mean over directions.", "The distance to the next band is the least at one k-point, among the states within 0.1 eV of the edge.", "A density-of-states mass gives the effective density of states at 300 K, and can lie under the conductivity mass where a band isn't parabolic.", "Coordinates of k are in the reciprocal axes of the conventional cell.", "The remaining notes are on the crystal's structure and ground state.", "In our tests on compounds of Rh, Ir, Pd, Pt or Au with oxygen or a halogen, the gap in r²SCAN was typically 30 to 50% narrower than HSE06's, which may itself be too wide."], "caution": "Some of these results are doubtful; see the notes after them.", "structure": {"cell": {"a": 6.081, "b": 6.786, "c": 7.86, "alpha": 57.7, "beta": 78.53, "gamma": 83.01}, "sites": [["Cs", "2i", 0.2733, 0.3606, 0.3049], ["Pd", "1a", 0, 0, 0], ["N", "2i", 0.2355, 0.2444, 0.8668], ["Cl", "2i", 0.1676, 0.8455, 0.7991], ["O", "2i", 0.2386, 0.4041, 0.6865], ["O", "2i", 0.3734, 0.2352, 0.966]], "relaxed_in": "r²SCAN", "starting_structure": "a calculated one from the Open Quantum Materials Database"}, "values": {"electron_mass_mₑ": 3.0, "electron_masses_by_direction_mₑ": {"at 20° from b": 1.4, "at 25° from the normal to the bc plane": 5.1, "at 25° from [1−11]": 11}, "electron_density_of_states_mass_mₑ": 3.3, "effective_density_of_conduction_states_at_300_K_per_cm3": 1.5e+20, "conduction_bottom_at": "Γ", "distance_to_the_next_conduction_band_eV": 0.21, "hole_mass_mₑ": 20, "hole_masses_by_direction_mₑ": {"at 19° from a": 14, "at 15° from the normal to the ac plane": 22, "at 20° from [10−1]": 31}, "hole_density_of_states_mass_mₑ": 17, "effective_density_of_valence_states_at_300_K_per_cm3": 1.8e+21, "valence_top_at": "near k = (0.33, 0.5, 0.53)", "distance_to_the_next_valence_band_eV": 0.0}, "ground_state": {"method": "r²SCAN", "program": "dft", "energy_above_hull_meV_per_atom": 55, "magnetic_order": "none"}, "notes_on_the_results": {"notes": ["HSE06 puts the valence top near k = (−0.25, 0.5, 0.25), so the holes' masses may differ from these."], "on_the_method": {"known_error": "We have no test on bands as narrow as its holes', whose masses depend strongly on the functional, and whose real carriers often hop as small polarons."}}, "run_times": {"this_property": ["r²SCAN single point with band energies, 5 runs (11 atoms, 36 k-points): from 10 s (bands at 155 k-points) to 23 s (bands at 320 k-points) on 16 vCPUs (Intel Xeon), summing to 82 s.", "r²SCAN single point with band energies (11 atoms, 36 k-points, bands at 1 k-point): 14 s on 4 vCPUs (Intel Xeon).", "BoltzTraP2, band interpolation and Boltzmann transport (11 atoms, 6 bands, 529 irreducible k-points): 11 s on 4 vCPUs (AMD EPYC).", "Together these used 24 vCPU-minutes."]}}